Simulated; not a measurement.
{"formula": "Y6RhO12", "space_group": "R-3", "property": "electric field gradients and quadrupole couplings", "method": {"name": "r²SCAN", "program": "dft", "known_error": "In our tests on 74 crystals, none a known magnet or with a U, 83 quadrupole couplings lay typically 10% from the measured ones, but small ones can be far off, and in four salts with nearly degenerate d orbitals Fe's Mössbauer splittings were mostly 1.6 to 3 times too large."}, "notes": ["The gradients are for atoms at rest. Vzz is the tensor's principal value of largest size. A coupling is the size of eQVzz/h, for the isotope's tabulated quadrupole moment Q (Stone, IAEA, INDC(NDS)-0833, 2021). A site's number counts its element's sites in the structure's order.", "The gradients are those of the magnetic state, whose order, uneven filling of the orbitals or slight distortion can give a site a gradient or an asymmetry that the structure's symmetry forbids. Where it makes a site's atoms differ, the largest is given. An NQR line leaves out the hyperfine field of that order, which would split it.", "The remaining notes are on the crystal's structure and ground state.", "r²SCAN can choose the wrong magnetic order, or give one to a crystal that really has none."], "caution": "Some of these results are doubtful; see the notes after them.", "structure": {"cell": {"a": 9.731, "c": 9.332}, "sites": [["Y", "18f", 0.0438, 0.2559, 0.6445], ["Rh", "3a", 0, 0, 0], ["O", "18f", 0.0331, 0.2243, 0.4013], ["O", "18f", 0.0426, 0.1868, 0.8892]], "relaxed_in": "r²SCAN", "starting_structure": "a calculated one from the Alexandria database"}, "values": {"sites": {"Y": {"Vzz_1e21_V_per_m2": -13.2, "asymmetry": 0.36}, "Rh": {"Vzz_1e21_V_per_m2": 1.94, "asymmetry": 0.03}, "O1": {"Vzz_1e21_V_per_m2": 2.59, "asymmetry": 0.93, "Vzz_axis": "at 85° to its shortest bond (to Y)", "isotope": "17O", "quadrupole_coupling_size_MHz": 1.6, "highest_NQR_line_MHz": 0.428}, "O2": {"Vzz_1e21_V_per_m2": 7.61, "asymmetry": 0.12, "Vzz_axis": "towards a neighbouring Rh", "isotope": "17O", "quadrupole_coupling_size_MHz": 4.71, "highest_NQR_line_MHz": 1.41}}}, "ground_state": {"method": "r²SCAN", "program": "dft", "energy_above_hull_meV_per_atom": 30, "magnetic_order": "antiferromagnetic"}, "notes_on_the_results": {"notes": ["By Löwdin's projections, O1's p orbital along the axis of Vzz holds 1.65 electrons, and the two across it 1.68 each on average; O2's p orbital along the axis of Vzz holds 1.52 electrons, and the two across it 1.70 each on average. These counts move charge from anions to cations, so they compare only between sites with like neighbours, and to about 0.03 electron. In our tests an imbalance of under 0.2 electron followed the gradient poorly.", "Where the asymmetry is near 1, Vzz's sign and axis say little.", "The remaining notes are on the crystal's structure and ground state.", "Without a U, the gap in r²SCAN of a compound with moments on an open d shell can be several times too narrow.", "The ground state leaves out spin–orbit coupling, which is strong on Rh, and can change or remove the moments, and with them the order and any gap."]}, "run_times": {"this_property": ["r²SCAN single point with electric field gradients (38 atoms, 80 k-points, spin-polarised): 80 s on 16 vCPUs (AMD EPYC).", "r²SCAN single point (38 atoms, 80 k-points, spin-polarised): 1.9 min on 16 vCPUs (AMD EPYC).", "Together these used 52 vCPU-minutes."]}}